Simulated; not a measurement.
{"property": "binding of a point defect to a dislocation", "host": "ZnO", "host_structure": "wurtzite", "dislocation": "threading mixed (a+c) dislocation", "burgers_vector": "1/3⟨11-23⟩, 6.13 Å long", "line": "[0001]", "glide_plane": "{1-100}", "form": "a bonding from a further search", "defect": "N in place of O", "series": ["Substitutes for O, and its vacancy, at the threading mixed (a+c) dislocation in ZnO, by defect", "N in place of O at the dislocations of ZnO, by dislocation"], "definition": "The defect's energy in the perfect crystal less that at its best place found at the core, each over the same cell without it, so that a positive value means attraction. The defect is defined by the atoms added and removed, and may take any shape. The main value has the Fermi level at the middle of each method's own gap, and on each side the charge that HSE06 makes stable there, among those found. The cores' own bands keep their filling.", "cell": "A periodic cell of 672 atoms, 10.4 Å long along the line, has two straight dislocations of opposite sign. Each lies 17 Å from the nearest other, and the cell was strained to cancel its mean stress, except along the line. One dislocation takes the defect.", "method": "Plane-wave PAW DFT in our DFT code, at 0 K, with no vibrations or spin–orbit coupling. Every run has a cutoff of 330 eV (the middle of its fade, and below the program's default for many elements) and Gaussian smearing of 0.01 eV. r²SCAN relaxed the structures, at its own lattice. The values in HSE06 and a dielectric-dependent r²SCAN hybrid (23.0% exact exchange, which is 1/ε∞ in r²SCAN) are single points on those. Each supercell's energy follows our DFT code's search for lower electronic states, magnetic ones included. The reference is a perfect supercell of 672 atoms with the same length along the line. Forces are under 0.02 eV/Å, at the k-point (¼, ¼, ¼). Charged cells have Kumagai and Oba's correction, with r²SCAN's static permittivity (a mean of 9.1), and the two cells are aligned by the potential at the atoms farthest from the cores. A charge counts only where our own test finds its carriers bound to the defect, and not spread through the cell or along a core. A carrier that only a hybrid's own relaxation would trap is missed.", "search": "At the core the learned potential PET-MAD made 64 relaxations, from unlike sites and from random leaps. At each charge of the main search another learned potential relaxed 44 starts. DFT relaxed 20 structures: the lowest of those and some sites picked for their strain or bonding, and at other charges its own lowest and some with a bond opened, and some from forms that were found for like defects or in other cells. The perfect crystal was searched likewise, with 14 in DFT, some from forms that were found in another supercell.", "known_errors": "This kind of calculation missed its small check against measurements. In Si, r²SCAN binds neutral O 44% and neutral B 90% more strongly than measured, and neutral Au 53% more weakly, though measurements average over sites. A weaker check of sites, mostly against images of nitride alloys, passed with 9 of 10: in eight cases in GaN, AlN and diamond (four from one experiment) r²SCAN puts the solute on the observed side of the core, as its size alone would, and in GaN it picks the dislocation that gathers more Al, but not the one that gathers more Mg. Binding energies in other hosts, and the charge levels, are unchecked. In 15 repeats, a cell with 1.8 times the atoms changed r²SCAN's binding by 0.025 eV (3%) on average, and by up to 0.08 eV (20%) for a charged dopant in GaAs. In 5, a longer line changed it by 0.016 eV (1%) on average. In 29 random cases, two searches from different seeds, one twice as wide and neither with exchanges of atoms, gave main values within 0.05 eV in 25. For a vacancy and an interstitial in SiC they differed by 0.6 and 0.7 eV (19 and 66%). In 6 cases the energy at some charge differed by over 0.1 eV, so the other charges and the levels are less sure. On 67 bindings in 14 semiconductors, r²SCAN in VASP differed by 0.024 eV (2%) on average, and at most by 0.18 eV (43%), for Cu in InP. That leaves out five in which VASP ended in another spin state, and those in which it gave no value. In 58 tests of r²SCAN, PBEsol and RPBE on small cells, these settings gave forces within 0.5% of those at 600 eV with the default cores.", "doubts": ["Some of these results are doubtful; see the notes after them."], "charge": {"at_the_core": 2, "in_the_perfect_crystal": 0}, "binding_energy_eV": {"r²SCAN": 0.05, "HSE06": 0.97, "dielectric-dependent r²SCAN hybrid": 0.82}, "charge_levels": {"about": "Transitions between the charges that count, in eV above the perfect crystal's valence edge, so with no shallow, hydrogen-like ones. HSE06 has only the charges that r²SCAN makes stable, or nearly so, in or near its gap, at the core or in the crystal. The core's are given only within the window in which the clean core stays neutral, as judged by the clean array's bands and by opening or forming a bond to trap two carriers, with like trials of one. Here it's narrowed by a deeper trap, which separate runs found by relaxing a guest's charged form without the guest.", "r²SCAN": {"crystal's_gap": 1.26, "in_the_perfect_crystal": {"0/−1": 0.63}, "window": [0.11, 1.19], "at_the_core": {"+2/0": 0.36, "0/−1": 0.92}, "binding_eV_with_the_Fermi_level_at_the_window's_ends": [1.09]}, "HSE06": {"crystal's_gap": 2.54, "in_the_perfect_crystal": {"+3/0": 0.4, "0/−1": 1.38}, "window": [0.33, 2.45], "at_the_core": {"+2/0": 1.39, "0/−1": 1.77}, "binding_eV_with_the_Fermi_level_at_the_window's_ends": [2.66]}}, "structures_in_r²SCAN": {"about": "Of the main states. Atoms are given in Å from the guest, with z along the line, and at the core y normal to {1-100}. The crystal's nearest neighbours are 1.97 Å apart. A Löwdin charge depends on its basis, and suits only a comparison of the two places.", "clean_core": {"period_ang": 5.21, "in_5.21_ang_of_line": {"rings_of_3_4_5_or_7_atoms": {"4": 2}, "atoms_without_their_four_usual_neighbours": {"Zn bonded to 3 O": 1, "Zn bonded to 5 O": 1}}, "shortest_and_longest_bonds_ang": {"Zn–O": [1.88, 2.33]}, "least_and_greatest_bond_angle_deg": [82, 165]}, "at_the_core": {"ang_from_the_core's_middle": 4.2, "side": "the extra half-plane's (compressed)", "clean_site's_Voronoi_volume_percent_over_the_crystal's": -6.0, "clean_site's_neighbours": {"Zn": 4}, "electron's_potential_energy_at_the_clean_site_over_the_far_atoms'_eV": -0.26, "ang_off_its_site": 0.33, "host_atoms_that_moved_over_0.3_bonds": 6, "Lowdin_charge_e": -0.73, "moment_added_to_the_cell_muB": 1.0, "guest's_Hirshfeld_moment_muB": 0.45, "charge_correction_eV": 0.17, "atoms": ["N 0.00 0.00 0.00", "O -0.69 -0.17 -1.17", "Zn 1.85 -0.72 0.00", "Zn -1.07 -0.87 1.52", "Zn 0.44 2.00 0.70", "Zn 0.55 0.25 -2.69", "O 1.79 -0.59 2.03", "Zn -2.65 0.32 -0.93", "O -2.69 0.12 1.02", "O 1.48 -2.48 -0.90", "O -1.23 2.93 0.36", "O -0.36 -2.79 1.56", "Zn -0.21 -3.22 -0.37", "O 0.38 2.12 -2.59", "O 0.38 2.06 2.66", "Zn 0.54 0.27 3.36", "O 3.43 0.19 -0.58", "O 1.92 2.91 -0.16"]}, "in_the_perfect_crystal": {"nearest_atoms": "4 Zn at 1.95–1.96 Å", "ang_off_its_site": 0.0, "host_atoms_that_moved_over_0.3_bonds": 0, "Lowdin_charge_e": -1.4, "moment_added_to_the_cell_muB": 1.0, "guest's_Hirshfeld_moment_muB": 0.48, "relaxation_volume_from_the_cell's_pressure_ang3": 0.2, "atoms": ["N 0.00 0.00 0.00", "Zn -0.06 -1.86 0.59", "Zn 1.58 0.99 0.59", "Zn -1.58 0.92 0.70", "Zn 0.06 -0.03 -1.96", "O -1.57 0.91 -2.58", "O 1.62 0.95 2.58", "O -0.01 -1.87 2.58", "O -3.21 0.01 0.02", "O 3.21 0.02 0.00", "Zn 0.00 0.00 3.21", "O -1.61 2.78 0.02", "O 1.59 -2.80 0.00", "O 0.00 -1.89 -2.64", "O 1.64 0.95 -2.64", "O -1.64 0.95 2.66", "O -1.65 -2.85 -0.01", "O 1.64 2.86 -0.01"]}}, "notes_on_the_results": {"doubts": ["Atoms over two bonds from the defect moved by up to 0.7 Å, so the core has shifted or been rebuilt, and the value holds for one defect in each 10 Å of line."]}, "run_times": ["r²SCAN relaxation of the host alone in the dipole's cell, with a search for lower electronic states, in our DFT code (672 atoms): 1,126 s on 32 vCPUs (AMD EPYC).", "a search of a defect's sites and shapes, with the learned potential PET-MAD, 2 runs (672 atoms): 179 to 186 s each on 16 vCPUs (AMD EPYC, Intel Xeon).", "r²SCAN relaxation of the defect in the dipole's cell, with a search for lower electronic states, in our DFT code, 20 runs (672 atoms): 39 to 335 s each on one H100.", "relaxations with a learned potential, and not DFT, 10 runs (672 atoms): 5 to 18 s each on one shared H100.", "r²SCAN relaxation of the host after the guest has left, in the dipole's cell, with a search for lower electronic states, in our DFT code, 3 runs (672 atoms): 41 to 53 s each on one H100.", "HSE06 single point of the defect in the dipole's cell, with a search for lower electronic states, in our DFT code, 3 runs (672 atoms): 93 to 114 s each on one H100.", "HSE06 single point of the host alone in the dipole's cell, with a search for lower electronic states, in our DFT code (672 atoms): 87 s on one H100.", "r²SCAN relaxation of carriers that the clean core traps, in the dipole's cell, with a search for lower electronic states, in our DFT code, 6 runs (672 atoms): 1,038 to 6,710 s each on 32 vCPUs (AMD EPYC, Intel Xeon).", "dielectric-dependent r²SCAN hybrid single point of the defect in the dipole's cell, with a search for lower electronic states, in our DFT code (672 atoms): 147 s on one H100.", "dielectric-dependent r²SCAN hybrid single point of the host alone in the dipole's cell, with a search for lower electronic states, in our DFT code (672 atoms): 110 s on one H100.", "r²SCAN relaxation of the host alone in the perfect supercell, with a search for lower electronic states, in our DFT code (672 atoms): 620 s on 32 vCPUs (AMD EPYC).", "r²SCAN relaxation of the defect in the perfect supercell, with a search for lower electronic states, in our DFT code, 6 runs (672 atoms): 725 to 10,427 s each on 32 vCPUs (AMD EPYC).", "r²SCAN relaxation of the defect in the perfect supercell, with a search for lower electronic states, in our DFT code, 8 runs (672 atoms): 51 to 224 s each on one H100.", "HSE06 single point of the defect in the perfect supercell, with a search for lower electronic states, in our DFT code, 2 runs (672 atoms): 160 to 237 s each on one H100.", "HSE06 single point of the host alone in the perfect supercell, with a search for lower electronic states, in our DFT code (672 atoms): 86 s on one H200.", "HSE06 single point of the defect in the perfect supercell, with a search for lower electronic states, in our DFT code, 2 runs (672 atoms): 85 to 139 s each on one H200.", "dielectric-dependent r²SCAN hybrid single point of the defect in the perfect supercell, with a search for lower electronic states, in our DFT code (672 atoms): 251 s on one H200.", "dielectric-dependent r²SCAN hybrid single point of the host alone in the perfect supercell, with a search for lower electronic states, in our DFT code (672 atoms): 106 s on one H200."]}